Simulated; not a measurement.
{"formula": "Pr2Zn5Sn", "space_group": "Cmcm", "property": "Bader charges", "method": {"name": "r²SCAN, with Bader's analysis of the density", "program": "our DFT code", "known_error": "In our tests on ten compounds of lanthanides with 4f in the core, our DFT code's charge on the lanthanide was 0.03 to 0.08 e higher than VASP's, and no other element's differed by more."}, "notes": ["Sites are numbered by element in the order of the structure's list, and are given only where an element's atoms differ by 0.05 e or more.", "A Bader charge is not an oxidation state: in a salt it's usually smaller, and in an alloy it also counts how the atoms share the space.", "Our own script averages the atoms' charges, and gives any maximum of the density on a bond between two like atoms of a non-metal or metalloid to those atoms.", "Electrons between the atoms, as in an electride, count as an atom's unless the density has a maximum there.", "The values leave out spin–orbit coupling.", "The remaining notes are on the crystal's structure and ground state.", "Pr is calculated as trivalent, with its 4f electrons held in the core, so their moment and levels are left out. Its PAW file is pslibrary's, regenerated with an added f projector that was set by agreement with VASP.", "The ground state's values with spin–orbit coupling are our DFT code's without it, plus the changes that VASP finds in r²SCAN, since our DFT code can't add it with our PAW files that hold 4f electrons in the core."], "values": {"mean_charges_e": {"Pr": 1.45, "Zn": -0.36, "Sn": -1.1}, "charges_of_unlike_sites_e": {"Zn1": -0.17, "Zn2": -0.43, "Zn3": -0.38}, "mean_basin_volumes_Å3": {"Pr": 21.9, "Zn": 18.3, "Sn": 31.8}}, "structure": {"cell": {"a": 4.463, "b": 16.576, "c": 9.043}, "sites": [["Pr", "4a", 0, 0, 0], ["Pr", "4c", 0, 0.2059, 0.25], ["Zn", "4c", 0, 0.3952, 0.25], ["Zn", "8f", 0, 0.1851, 0.6093], ["Zn", "8f", 0, 0.3434, 0.5145], ["Sn", "4c", 0, 0.5555, 0.25]], "relaxed_in": "r²SCAN", "starting_structure": "a measured one from the Crystallography Open Database"}, "ground_state": {"method": "r²SCAN", "program": "our DFT code", "energy_above_hull_meV_per_atom": 0, "magnetic_order_without_4f_moments": "none"}, "run_times": {"this_property": ["Our DFT code, r²SCAN single point with Bader charges (16 atoms, 270 k-points): 36 s on 16 vCPUs (AMD EPYC)."]}}